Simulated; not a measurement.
{"fragment": "Co(CH3C(CH2)CH3)Cl", "formula": "CoC4H8Cl", "face": "CoAl(110)", "about": "Part of a network of reactions for the thermal atomic layer deposition of CoAl on itself. The slab was cut from the crystal at rev-vdW-DF2's lattice (a = 2.839 Å), and is 6.2 Å thick, with its lowest 50% of atoms held and Al and Co outermost. It's the face that NiAl and RhAl have lowest in rev-vdW-DF2, and its surface energy is 5% above that of CoAl's own lowest, (210), at the middle of the film's range of chemical potentials. In rev-vdW-DF2's tests of this slab with Cl, CO and an adatom, a finer k-mesh than the energies' moved an energy of adsorption by up to 0.02 eV (0.8%), a wider cell (where the site was the same) by 0.006 eV (0.3%), and more held layers by 0.04 eV (1.9%), where the percentages are of those energies' mean size. The clean slab has no moment in rev-vdW-DF2, but r²SCAN+rVV10 has a magnetic state that is 41 meV an atom lower, which isn't used.", "method": "Plane-wave PAW DFT. rev-vdW-DF2 made the structures and vibrations, from starts that learned potentials proposed, and r²SCAN+rVV10, optB88-vdW and RPBE are single points on those structures. optB88-vdW is close kin to rev-vdW-DF2, so their agreement shows little, and RPBE has no dispersion, so it binds large fragments too weakly. A star marks what is adsorbed. Each fragment is alone in its cell on a clean face, where a film that grows is crowded and rough. Energies are electronic, with no zero-point energy unless they say so. The slab is Al32Co32, with its lowest 32 atoms held, in a cell of 0.91 nm² by 25 Å, with a dipole correction. Its k-mesh is 2×2 shifted for structures and 3×3 shifted for energies, which are extrapolated from a Gaussian smearing of 0.2 eV. Each energy had a search for lower electronic states. rev-vdW-DF2's also tested for a magnet, and the other methods have spin only where it found one. Free molecules and solids were relaxed in rev-vdW-DF2 too, in cells and meshes of their own, and each method has one cutoff for them and the slab. Atoms count as bonded within 1.22 times the sum of their covalent radii plus 0.1 Å, and hollows of different stacking aren't told apart. Wavenumbers are with the slab held still, so by the reduced mass the stretch of a bond to one of its atoms is too low, by up to about half where that atom is much the lighter.", "search": "The learned potential PET-MAD relaxed 112 starts, which were made by docking it at random sites. It then tried 96 changes to the lowest. Another learned potential relaxed 144 more starts. DFT relaxed 5 of the proposed structures.", "known_errors": ["Against 9 binding energies of H, O and small molecules on Ru, Rh and Ir, derived from measurements, the mean absolute error was 0.33 eV (29% of the mean size) in rev-vdW-DF2, 0.49 (43%) in r²SCAN+rVV10, 0.33 (29%) in optB88-vdW and 0.29 (25%) in RPBE. In rev-vdW-DF2, all of them were too strong. RPBE's error is mostly that of NH₃ and two alkanes, which it binds too weakly or not at all. In rev-vdW-DF2, 7 differences between them of over 0.2 eV (0.61 on average) were 25% off, and 100% had the right sign. So rev-vdW-DF2 missed our pass mark (0.2 eV and 25%, with differences under 50% off and 85% right in sign). Trends between faces are barely tested. No measured case had a halogen, a precursor or a large ligand, or was on Mo or a compound.", "In all 26 whole reactions that were checked against tabulated enthalpies (of metal halides, carbonyls and RuO₄), all four methods put the way from the gaseous precursor to the film too far uphill, by a mean 1.6 to 1.9 eV a molecule (47% to 57% of the mean size). Their spread doesn't show this error, and how it's shared among the steps is unknown.", "A random 75 early fragments were searched again, about three times as hard and from another seed. In rev-vdW-DF2 that found a state over 0.1 eV lower (3% of a mean formation energy) in 6 of them, by at most 0.8 eV. The larger ones among them had had about 50 to 65 starts on PET-MAD, where later ones have 112."], "first_starts_that_became_something_else_on_PET-MAD": {"Co(CH3C(CH2)CH3)* + Cl*": 8, "CoH(CH3C(CH2)CH2)Cl*": 4, "CoH(CH3C(CH)CH3)Cl*": 3, "Co(CH3C(CH)CH3)Cl* + H*": 1}, "formation_energy_eV": {"reaction": "Co(solid) + 4 CH4(g) + HCl(g) → Co(CH3C(CH2)CH3)Cl* + 4.5 H2(g)", "rev-vdW-DF2": 1.75, "r²SCAN+rVV10": 2.07, "optB88-vdW": 1.69, "RPBE": 3.38, "range": "1.69 eV, 76% of their mean size (0.38 eV without RPBE)", "signs": "agree"}, "in_rev-vdW-DF2": {"bonded": "Co to 2 Al and 2 Co; C to 1 Co; H to 1 Co; Cl to 1 Co", "bonds_to_the_slab_Å": {"Co1–Al(s)": [2.28, 2.31], "Co1–Co(s)": [2.53, 2.57], "C2–Co(s)": [2.22], "H3–Co(s)": [1.84], "Cl14–Co(s)": [2.29]}, "own_bonds_Å": {"Co1–C2": 1.97, "C2–H3": 1.15, "Co1–C5": 2.0, "C2–C5": 1.43, "C5–C6": 1.51, "C5–C10": 1.51, "Co1–Cl14": 2.16}, "bader_charge_e": -1.09, "bader_charges_e": {"Co1": -0.34, "C2": -0.25, "C5": -0.08, "C6": 0.01, "C10": 0.03, "Cl14": -0.52}, "work_function_eV": {"clean": 5.0, "with_it": 4.43}, "d_band_centre_of_the_bonded_atoms_when_clean_eV": -0.72, "moment_of_the_cell_μB": 0.56, "largest_move_of_a_slab_atom_Å": 0.23, "wavenumbers_cm-1": "61 71 77 104 119 150 173 198 205 223 237 274 314 381 429 452 500 747 781 918 943 977 1004 1018 1053 1208 1281 1344 1351 1366 1403 1422 1432 1451 2432 2887 2907 2947 2978 2979 3010 3018", "poses_and_their_eV_above_it_on_the_structures_mesh": [["Co to 2 Al and 2 Co; C to 1 Co; H to 1 Co; Cl to 1 Co", 0.0], ["Co to 2 Al and 2 Co; Cl to 1 Co", 0.03]], "structure_Å": "Co1 0.00 0.00 1.58; C2 1.27 -1.37 2.20; H3 2.31 -1.46 1.72; H4 0.83 -2.34 2.42; C5 1.14 -0.34 3.19; C6 2.17 0.76 3.34; H7 2.81 0.85 2.45; H8 1.69 1.73 3.52; H9 2.81 0.54 4.22; C10 0.37 -0.66 4.45; H11 -0.42 -1.40 4.27; H12 1.05 -1.07 5.22; H13 -0.09 0.25 4.87; Cl14 -1.63 1.27 2.21; Al(s) 0.95 1.18 -0.12; Al(s) -0.85 -1.34 -0.10; Co(s) -1.57 1.08 -0.08; Co(s) 1.65 -1.21 0.02"}, "notes_on_the_results": {"doubts": ["It has a moment, but r²SCAN+rVV10 would make the whole slab a magnet. So that method ran without spin, and its energy includes rev-vdW-DF2's change with spin, of -0.00 eV."]}, "run_times": ["a search for a fragment's poses with the learned potential PET-MAD (78 atoms): 590 s on 16 vCPUs (AMD EPYC).", "relaxations with a learned potential, and not DFT (78 atoms): 25 s on one shared H100.", "rev-vdW-DF2 relaxation of a slab, 6 runs (64 to 78 atoms): 17 to 424 s each on 16 vCPUs (AMD EPYC, Intel Xeon).", "rev-vdW-DF2 single point on a slab, with a search for lower electronic states, 5 runs (64 to 78 atoms): 11 to 647 s each on 16 vCPUs (AMD EPYC, Intel Xeon).", "r²SCAN+rVV10 single point on a slab, with a search for lower electronic states, 2 runs (64 to 78 atoms): 66 to 80 s each on 16 vCPUs (AMD EPYC).", "optB88-vdW single point on a slab, with a search for lower electronic states, 2 runs (64 to 78 atoms): 23 to 2,045 s each on 16 vCPUs (AMD EPYC, Intel Xeon).", "RPBE single point on a slab, with a search for lower electronic states, 2 runs (64 to 78 atoms): 18 to 1,919 s each on 16 vCPUs (AMD EPYC, Intel Xeon).", "rev-vdW-DF2 force constants of an adsorbate by finite differences in the DFT code, 3 runs (78 atoms): 789 to 1,861 s each on 16 vCPUs (Intel Xeon)."]}